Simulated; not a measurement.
{"series": "Responses to fields and strains: AlN with 2n Mg on cation sites and n Ta on cation sites, in a cell of 48 formula units, as a film at -3% strain", "what_changes": "the number n", "about": "These values are gathered from the members' own records, and the series may have further members that aren't given here. A pair of members is compared in the methods that have both. The methods disagree on it if two put it in opposite orders, each by more than any stated margin, and it's otherwise too close to tell if one is within that margin. Signs are counted likewise. A percentage is null where the mean size is within the margin. Agreement between methods doesn't show that they're right.", "quantities": [{"quantity": "the wurtzite phase's static permittivity along c", "methods_and_checks": ["DFT, for one domain at 0 K, from structures that the learned potential PET-MAD proposed. Each functional has its own relaxations. Against measurements, the static permittivity of stress-free cells in r²SCAN+rVV10 had errors of −35 to +15% (9 values) in AlN and its alloys."], "members": [{"member": "n = 0 (Al48N48)", "r²SCAN+rVV10": 8.66, "r²SCAN": 8.69, "PBEsol": 9.24, "LDA": 9.0}, {"member": "n = 4 (Al36Mg8Ta4N48)", "r²SCAN+rVV10": 9.57, "r²SCAN": 9.6, "PBEsol": 10.26, "LDA": 10.03}, {"member": "n = 6 (Al30Mg12Ta6N48)", "r²SCAN+rVV10": 10.3, "r²SCAN": 10.31, "PBEsol": 11.1, "LDA": 10.95}], "agreement": {"margin": 0.05, "all methods": {"on_each_member's_sign": {"agree": 3, "disagree": 0}, "on_each_pair's_order": {"agree": 3, "disagree": 0}}, "r²SCAN against r²SCAN+rVV10": {"on_each_member's_sign": {"agree": 3, "disagree": 0}, "on_each_pair's_order": {"agree": 3, "disagree": 0}, "mean_difference": 0.0233, "mean_absolute_difference_as_percent_of_the_mean_size": 0.2, "mean_absolute_difference_in_changes_between_members_as_percent_of_their_mean_size": 1.2}, "PBEsol against r²SCAN+rVV10": {"on_each_member's_sign": {"agree": 3, "disagree": 0}, "on_each_pair's_order": {"agree": 3, "disagree": 0}, "mean_difference": 0.69, "mean_absolute_difference_as_percent_of_the_mean_size": 7.3, "mean_absolute_difference_in_changes_between_members_as_percent_of_their_mean_size": 13.4}, "LDA against r²SCAN+rVV10": {"on_each_member's_sign": {"agree": 3, "disagree": 0}, "on_each_pair's_order": {"agree": 3, "disagree": 0}, "mean_difference": 0.483, "mean_absolute_difference_as_percent_of_the_mean_size": 5.1, "mean_absolute_difference_in_changes_between_members_as_percent_of_their_mean_size": 18.9}}}, {"quantity": "the wurtzite phase's e33, in C/m²", "methods_and_checks": ["DFT, for one domain at 0 K, from structures that the learned potential PET-MAD proposed. Each functional has its own relaxations. Against measurements, the constants e of stress-free cells in r²SCAN+rVV10 had errors of −13 to +24% (14 values) in AlN and its alloys."], "members": [{"member": "n = 0 (Al48N48)", "r²SCAN+rVV10": 1.03, "r²SCAN": 0.98, "PBEsol": 1.08, "LDA": 1.14}, {"member": "n = 4 (Al36Mg8Ta4N48)", "r²SCAN+rVV10": 1.14, "r²SCAN": 1.09, "PBEsol": 1.19, "LDA": 1.27}, {"member": "n = 6 (Al30Mg12Ta6N48)", "r²SCAN+rVV10": 1.26, "r²SCAN": 1.18, "PBEsol": 1.31, "LDA": 1.45}], "agreement": {"margin": 0.015, "all methods": {"on_each_member's_sign": {"agree": 3, "disagree": 0}, "on_each_pair's_order": {"agree": 3, "disagree": 0}}, "r²SCAN against r²SCAN+rVV10": {"on_each_member's_sign": {"agree": 3, "disagree": 0}, "on_each_pair's_order": {"agree": 3, "disagree": 0}, "mean_difference": -0.06, "mean_absolute_difference_as_percent_of_the_mean_size": 5.2, "mean_absolute_difference_in_changes_between_members_as_percent_of_their_mean_size": 13.0}, "PBEsol against r²SCAN+rVV10": {"on_each_member's_sign": {"agree": 3, "disagree": 0}, "on_each_pair's_order": {"agree": 3, "disagree": 0}, "mean_difference": 0.05, "mean_absolute_difference_as_percent_of_the_mean_size": 4.4, "mean_absolute_difference_in_changes_between_members_as_percent_of_their_mean_size": 0.0}, "LDA against r²SCAN+rVV10": {"on_each_member's_sign": {"agree": 3, "disagree": 0}, "on_each_pair's_order": {"agree": 3, "disagree": 0}, "mean_difference": 0.143, "mean_absolute_difference_as_percent_of_the_mean_size": 12.5, "mean_absolute_difference_in_changes_between_members_as_percent_of_their_mean_size": 34.8}}}, {"quantity": "the wurtzite phase's d33 with its plane clamped, in pm/V", "methods_and_checks": ["DFT, for one domain at 0 K, from structures that the learned potential PET-MAD proposed. Each functional has its own relaxations. Against measurements, the constants d of stress-free cells in r²SCAN+rVV10 had errors of −22 to +28% (9 values) in AlN and its alloys."], "members": [{"member": "n = 0 (Al48N48)", "r²SCAN+rVV10": 2.17, "r²SCAN": 2.08, "PBEsol": 2.45, "LDA": 2.47}, {"member": "n = 4 (Al36Mg8Ta4N48)", "r²SCAN+rVV10": 3.1, "r²SCAN": 2.97, "PBEsol": 3.48, "LDA": 3.56}, {"member": "n = 6 (Al30Mg12Ta6N48)", "r²SCAN+rVV10": 4.02, "r²SCAN": 3.77, "PBEsol": 4.54, "LDA": 4.83}], "agreement": {"margin": 0.05, "all methods": {"on_each_member's_sign": {"agree": 3, "disagree": 0}, "on_each_pair's_order": {"agree": 3, "disagree": 0}}, "r²SCAN against r²SCAN+rVV10": {"on_each_member's_sign": {"agree": 3, "disagree": 0}, "on_each_pair's_order": {"agree": 3, "disagree": 0}, "mean_difference": -0.157, "mean_absolute_difference_as_percent_of_the_mean_size": 5.1, "mean_absolute_difference_in_changes_between_members_as_percent_of_their_mean_size": 8.6}, "PBEsol against r²SCAN+rVV10": {"on_each_member's_sign": {"agree": 3, "disagree": 0}, "on_each_pair's_order": {"agree": 3, "disagree": 0}, "mean_difference": 0.393, "mean_absolute_difference_as_percent_of_the_mean_size": 12.7, "mean_absolute_difference_in_changes_between_members_as_percent_of_their_mean_size": 13.0}, "LDA against r²SCAN+rVV10": {"on_each_member's_sign": {"agree": 3, "disagree": 0}, "on_each_pair's_order": {"agree": 3, "disagree": 0}, "mean_difference": 0.523, "mean_absolute_difference_as_percent_of_the_mean_size": 16.9, "mean_absolute_difference_in_changes_between_members_as_percent_of_their_mean_size": 27.6}}}, {"quantity": "the wurtzite phase's thickness coupling kt², in %", "methods_and_checks": ["DFT, for one domain at 0 K, from structures that the learned potential PET-MAD proposed. Each functional has its own relaxations. Against measurements, the coupling of stress-free cells in r²SCAN+rVV10 had errors of −4 to +94% (7 values) in AlN and its alloys."], "members": [{"member": "n = 0 (Al48N48)", "r²SCAN+rVV10": 2.8, "r²SCAN": 2.6, "PBEsol": 3.1, "LDA": 3.4}, {"member": "n = 4 (Al36Mg8Ta4N48)", "r²SCAN+rVV10": 4.0, "r²SCAN": 3.7, "PBEsol": 4.4, "LDA": 4.8}, {"member": "n = 6 (Al30Mg12Ta6N48)", "r²SCAN+rVV10": 5.3, "r²SCAN": 4.6, "PBEsol": 5.7, "LDA": 6.7}], "agreement": {"margin": 0.15, "all methods": {"on_each_member's_sign": {"agree": 3, "disagree": 0}, "on_each_pair's_order": {"agree": 3, "disagree": 0}}, "r²SCAN against r²SCAN+rVV10": {"on_each_member's_sign": {"agree": 3, "disagree": 0}, "on_each_pair's_order": {"agree": 3, "disagree": 0}, "mean_difference": -0.4, "mean_absolute_difference_as_percent_of_the_mean_size": 9.9, "mean_absolute_difference_in_changes_between_members_as_percent_of_their_mean_size": 20.0}, "PBEsol against r²SCAN+rVV10": {"on_each_member's_sign": {"agree": 3, "disagree": 0}, "on_each_pair's_order": {"agree": 3, "disagree": 0}, "mean_difference": 0.367, "mean_absolute_difference_as_percent_of_the_mean_size": 9.1, "mean_absolute_difference_in_changes_between_members_as_percent_of_their_mean_size": 4.0}, "LDA against r²SCAN+rVV10": {"on_each_member's_sign": {"agree": 3, "disagree": 0}, "on_each_pair's_order": {"agree": 3, "disagree": 0}, "mean_difference": 0.933, "mean_absolute_difference_as_percent_of_the_mean_size": 23.1, "mean_absolute_difference_in_changes_between_members_as_percent_of_their_mean_size": 32.0}}}, {"quantity": "the wurtzite phase's C33, in GPa", "methods_and_checks": ["DFT, for one domain at 0 K, from structures that the learned potential PET-MAD proposed. Each functional has its own relaxations. Against measurements, the stiffness of stress-free cells in r²SCAN+rVV10 had errors of −16 to +14% (19 values) in AlN and its alloys."], "members": [{"member": "n = 0 (Al48N48)", "r²SCAN+rVV10": 475.0, "r²SCAN": 473.0, "PBEsol": 441.0, "LDA": 463.0}, {"member": "n = 4 (Al36Mg8Ta4N48)", "r²SCAN+rVV10": 369.0, "r²SCAN": 368.0, "PBEsol": 342.0, "LDA": 358.0}, {"member": "n = 6 (Al30Mg12Ta6N48)", "r²SCAN+rVV10": 313.0, "r²SCAN": 313.0, "PBEsol": 288.0, "LDA": 300.0}], "agreement": {"margin": 1.5, "all methods": {"on_each_member's_sign": {"agree": 3, "disagree": 0}, "on_each_pair's_order": {"agree": 3, "disagree": 0}}, "r²SCAN against r²SCAN+rVV10": {"on_each_member's_sign": {"agree": 3, "disagree": 0}, "on_each_pair's_order": {"agree": 3, "disagree": 0}, "mean_difference": -1.0, "mean_absolute_difference_as_percent_of_the_mean_size": 0.3, "mean_absolute_difference_in_changes_between_members_as_percent_of_their_mean_size": 1.2}, "PBEsol against r²SCAN+rVV10": {"on_each_member's_sign": {"agree": 3, "disagree": 0}, "on_each_pair's_order": {"agree": 3, "disagree": 0}, "mean_difference": -28.7, "mean_absolute_difference_as_percent_of_the_mean_size": 7.4, "mean_absolute_difference_in_changes_between_members_as_percent_of_their_mean_size": 5.6}, "LDA against r²SCAN+rVV10": {"on_each_member's_sign": {"agree": 3, "disagree": 0}, "on_each_pair's_order": {"agree": 3, "disagree": 0}, "mean_difference": -12.0, "mean_absolute_difference_as_percent_of_the_mean_size": 3.1, "mean_absolute_difference_in_changes_between_members_as_percent_of_their_mean_size": 1.2}}}]}